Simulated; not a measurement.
{"formula": "Ir2Ga5", "space_group": "C2/c", "property": "Bader charges", "method": {"name": "r²SCAN, with Bader's analysis of the density", "program": "our DFT code", "known_error": "In our tests on over 100 crystals, our DFT code's and VASP's mean charges of an element differed by 0.01 e in the median, and by about 0.3 e at most, in perchlorates, where our DFT code's match a calculation with all the electrons."}, "notes": ["Sites are numbered by element in the order of the structure's list, and are given only where an element's atoms differ by 0.05 e or more.", "A Bader charge is not an oxidation state: in a salt it's usually smaller, and in an alloy it also counts how the atoms share the space.", "Our own script averages the atoms' charges, and gives any maximum of the density on a bond between two like atoms of a non-metal or metalloid to those atoms.", "Electrons between the atoms, as in an electride, count as an atom's unless the density has a maximum there.", "The values leave out spin–orbit coupling."], "values": {"mean_charges_e": {"Ir": -1.36, "Ga": 0.54}, "charges_of_unlike_sites_e": {"Ga1": 0.59, "Ga2": 0.47, "Ga3": 0.59}, "mean_basin_volumes_Å3": {"Ir": 21.6, "Ga": 14.0}}, "structure": {"cell": {"a": 13.123, "b": 4.775, "c": 7.463, "beta": 104.12}, "sites": [["Ir", "8f", 0.1089, 0.1519, 0.071], ["Ga", "4e", 0, 0.8465, 0.25], ["Ga", "8f", 0.0787, 0.3484, 0.4208], ["Ga", "8f", 0.2255, 0.0817, 0.842]], "relaxed_in": "r²SCAN", "starting_structure": "a calculated one from the Alexandria database"}, "ground_state": {"method": "r²SCAN", "program": "our DFT code", "energy_above_hull_meV_per_atom": 23, "magnetic_order": "none"}, "run_times": {"this_property": ["Our DFT code, r²SCAN single point with Bader charges (14 atoms, 432 k-points): 29 s on 16 vCPUs (AMD EPYC)."]}}